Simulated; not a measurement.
{"formula": "C8H24AlGe2P", "space_group": "P-1", "property": "band gap", "method": {"name": "HSE06, without phonons or spin–orbit coupling, but for the values that name the coupling", "program": "dft", "known_error": "In our tests on crystals of molecules or rare-gas atoms, HSE06's gap was 2 to 4.6 eV narrower than our G₀W₀'s and 3.8 narrower than one measured band gap, though 0.3 above one edge of absorption."}, "notes": ["HSE06's band edges were sought on its k-mesh, at points where the ground state's bands lie at or near their edges, and where its own levels pointed to a narrower gap. So a place that symmetry doesn't fix is usually taken from those bands, and is only rough.", "Coordinates of k are in the reciprocal axes of the conventional cell."], "values": {"band_gap_eV": 4.93, "gap_type": "indirect", "valence_top_at": "Γ", "conduction_bottom_at": "zone-boundary point k = (0, 0.5, 0.5)", "least_direct_gap_eV": 5.04, "least_direct_gap_at": "near k = (−0.2, 0.24, 0.11)", "band_gap_with_spin_orbit_eV": 4.93}, "structure": {"cell": {"a": 9.038, "b": 9.502, "c": 9.503, "alpha": 78.67, "beta": 78.74, "gamma": 64.3}, "sites": [["Al", "2i", 0.0279, 0.1379, 0.0754], ["Ge", "2i", 0.1851, 0.1421, 0.6617], ["Ge", "2i", 0.2716, 0.6907, 0.2328], ["C", "2i", 0.117, 0.18, 0.4701], ["C", "2i", 0.1545, 0.686, 0.8341], ["C", "2i", 0.2234, 0.3213, 0.6892], ["C", "2i", 0.2536, 0.125, 0.0678], ["C", "2i", 0.2573, 0.4872, 0.28], ["C", "2i", 0.3236, 0.7429, 0.4009], ["C", "2i", 0.3861, 0.9488, 0.6815], ["C", "2i", 0.4463, 0.6844, 0.0747], ["P", "2i", 0.0227, 0.8809, 0.1624], ["H", "2i", -0.0098, 0.7076, 0.542], ["H", "2i", 0.1074, 0.4261, 0.6965], ["H", "2i", 0.0852, 0.0871, 0.4522], ["H", "2i", 0.1265, 0.6763, 0.7304], ["H", "2i", 0.1692, 0.575, 0.9033], ["H", "2i", 0.1673, 0.487, 0.3749], ["H", "2i", 0.217, 0.1865, 0.3871], ["H", "2i", 0.2789, 0.2966, 0.7882], ["H", "2i", 0.2492, 0.2438, 0.0564], ["H", "2i", 0.2207, 0.7704, 0.4875], ["H", "2i", 0.2214, 0.4593, 0.1895], ["H", "2i", 0.3071, 0.0623, 0.1679], ["H", "2i", 0.2743, 0.6931, 0.8142], ["H", "2i", 0.307, 0.3448, 0.5977], ["H", "2i", 0.3564, 0.8435, 0.3688], ["H", "2i", 0.342, 0.067, -0.0212], ["H", "2i", 0.3795, 0.8574, 0.6325], ["H", "2i", 0.3781, 0.3952, 0.3034], ["H", "2i", 0.404, 0.9066, 0.7948], ["H", "2i", 0.4242, 0.655, 0.9779], ["H", "2i", 0.4366, 0.4055, 0.892], ["H", "2i", 0.43, 0.642, 0.4419], ["H", "2i", 0.455, 0.7977, 0.0505], ["H", "2i", 0.4923, -0.0276, 0.6264]], "relaxed_in": "r²SCAN+rVV10", "starting_structure": "a calculated one from the Materials Project"}, "ground_state": {"method": "r²SCAN+rVV10", "program": "dft", "energy_above_hull_meV_per_atom": 81, "band_gap_eV": 4.16, "magnetic_order": "none"}, "notes_on_the_results": {"notes": ["Spin–orbit coupling doesn't change the gap in r²SCAN on this structure, and so is taken not to change HSE06's."]}, "run_times": {"this_property": ["HSE06 single point with band energies (72 atoms, 8 k-points, bands at 5 k-points): 49 s on 32 vCPUs (Intel Xeon).", "r²SCAN single point, 2 runs (72 atoms): 15 s (18 k-points) and 30 s (60 k-points) on 16 vCPUs (Intel Xeon).", "r²SCAN single point with band energies, 2 runs (72 atoms, 18 k-points): 37 s (bands at 45 k-points) and 48 s (bands at 95 k-points) on 16 vCPUs (Intel Xeon).", "r²SCAN+SOC single point with band energies (72 atoms, 18 k-points, with a search for the band edges over many further k-points): 37 s on 16 vCPUs (Intel Xeon).", "Together these used 71 vCPU-minutes.", "Of these, the runs added for a study of the band edges with spin–orbit coupling (methods run: r²SCAN, r²SCAN+SOC) used 45 vCPU-minutes.", "A calculation may also rest on runs that weren't added for it."]}}